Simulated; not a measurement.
{"subject": "Diffusion of the Hf interstitial, at charge +4, along the (-111) twin boundary of HfO2 (monoclinic)", "series": ["Interstitials diffusing along the (-111) twin boundary of HfO2 (monoclinic), in which the moving element or its charge changes", "Diffusion of the Hf interstitial, at charge +4, along grain boundaries of HfO2 (monoclinic), in which the boundary changes"], "method": "Plane-wave PAW r²SCAN, at a cutoff of 540 eV, with no spin–orbit coupling, zero-point energy, tunnelling or entropy. The periodic cell has 360 sites and one defect, 11.9 Å from its images. Its size is fixed, as are the atoms at its second boundary, 17.0 Å away on one side and 14.4 Å on the other side. The perfect crystal's cell has 240 sites, and meshes that are about as dense. A learned potential proposed the defect's forms and the hops between them, some of several atoms at once, within about 4.5 Å of the boundary. An optimiser of ours then relaxed on r²SCAN's forces the forms that might be lowest, and the forms and saddles of the lowest routes, aiming at 0.03 eV/Å, on 2 k-points and with a Gaussian smearing of 0.01 eV. Those runs had no spin. For some lesser hop it found only a path that stays under the route's top, and no saddle. Hops in which atoms pass from site to site in a ring round the cell were left out. Each relaxed hop was traced from end to end, in steps that move no atom by more than about 0.7 Å, so a short one may have no points but its ends and its top. No frequencies were calculated. Each energy is a single point on 2 k-points, with a search for lower electronic states, extrapolated from a smearing of 0.01 eV. In the hybrids that search is the program's lighter one. The other methods are such single points on r²SCAN's deciding structures, on 2 k-points, scaled to their own volume of HfO2: HSE06 (510 eV, lengths × 1), DD-PBE0 (510 eV, lengths × 1.001) and PBEsol (510 eV, lengths × 0.9974). Lengths, charges and moments are r²SCAN's. DD-PBE0 is a dielectric-dependent hybrid, whose share of exact exchange, 0.22, is one over r²SCAN's electronic permittivity of the host. The cell's charge is fixed, on a uniform background, with no correction for its images. Levels are means over the k-points, counted from the perfect crystal's valence edge. One with little share near the defect is the host's. The cell's charge bends the bands, and so shifts them by tenths of an eV or more. A route is a chain of hops that carries the defect on without end, at least partly along the named direction, and its migration barrier is its highest point over that defect's lowest form. Of the host's atoms only Hf was sent from site to site, so forms and routes with antisites weren't sought, though any that turned up count. They could raise or lower the barrier. The clean boundary has the crystal's composition, and a strongly bound defect may mean that a real one doesn't. Each migration barrier counts from the lowest state in its own cell, so where the boundary binds the mover it can have a higher one than the crystal and still carry more.", "known_errors": "In random cases with a gap, a second search, twice as hard and on another potential, changed the easiest direction's value by 0.14 eV on average (10% of the mean value), and by over 0.1 eV in 2 of 12, and the other direction's by 0.05 eV on average (3% of the mean value), and by over 0.1 eV in 1 of 10. In tests, mostly of metals' grain boundaries, a new search in a cell of about twice the area changed the easiest direction's value by 0.15 eV on average (8% of the mean value), and by over 0.1 eV in 7 of 12, and the other direction's by 0.13 eV on average (6% of the mean value), and by over 0.1 eV in 3 of 11. One ordered boundary or interface at 0 K isn't a real one, which is more disordered and has many routes.", "lab_check": "This sort missed its lab check, of migration barriers in oxides. The mean error of r²SCAN was 2.69 eV for 6 measured activation energies, none in HfO₂ (75% of their size, with all of ours too low). Differences between movers in one oxide were off by 2.33 eV, or 166% of their measured size. A measured one can include the cost of forming the defect, which a migration barrier doesn't.", "clean_boundary": {"method": "r²SCAN", "crystal": "monoclinic", "disorientation_deg": 105.09, "energy_J_m2": 0.937, "excess_volume_A": -0.03, "work_of_separation_J_m2": 1.58, "roomiest_hole_radius_A": 2.1, "roomiest_hole_radius_in_the_bulk_A": 2.03, "repeat_in_coincidence_cells": 1, "found_by": "A search of 1,698 trials on interatomic potentials, ranked by the learned PET-MAD, varied the grains' slide, the boundary's number of atoms and its repeat, at the crystal's composition. r²SCAN relaxed the lowest candidates, and this is the lowest of those that ended soundly, or the simplest that ties with it.", "electron's_potential_in_the_upper_grain_over_the_lower_eV": 0.12}, "gap_of_the_perfect_crystal_eV": {"r²SCAN": 4.59, "HSE06": 5.68, "DD-PBE0": 6.15, "PBEsol": 4.0}, "doubts": ["Some of these results are doubtful; see the notes after them."], "in_the_perfect_crystal": [{"defect": "the Hf interstitial", "searched": {"PET-MAD": {"starts": 89, "forms": 9, "paths": 125}, "r²SCAN": {"forms": 8, "paths": 2, "further_tops_looked_at": 3}}, "forms": [{"form": "A", "Hf_atom_farthest_off_a_site": {"neighbours_A": {"O": [1.97, 1.99, 2.05, 2.08, 2.13, 2.31]}, "next_atom_beyond_those_A": 2.48, "Voronoi_volume_A3": 8.9, "from_the_nearest_Hf_site_A": 2.15, "Bader_charge_e": 2.5}, "host_atoms_well_off_their_sites": 1, "levels": {"r²SCAN": {"highest_filled": {"eV": -0.02, "share_near_the_defect": 0.0}, "lowest_empty": {"eV": 3.37, "share_near_the_defect": 0.79}}, "HSE06": {"highest_filled": {"eV": -0.01, "share_near_the_defect": 0.0}, "lowest_empty": {"eV": 4.39, "share_near_the_defect": 0.8}}}, "over_the_lowest_form_eV": {"r²SCAN": 0.0}}, {"form": "B", "Hf_atom_farthest_off_a_site": {"neighbours_A": {"O": [1.99, 2.02, 2.04, 2.06, 2.12, 2.28, 2.37]}, "next_atom_beyond_those_A": 2.82, "Voronoi_volume_A3": 8.7, "from_the_nearest_Hf_site_A": 1.96, "Bader_charge_e": 2.54}, "host_atoms_well_off_their_sites": 2, "levels": {"r²SCAN": {"highest_filled": {"eV": -0.03, "share_near_the_defect": 0.01}, "lowest_empty": {"eV": 3.85, "share_near_the_defect": 0.71}}}, "over_the_lowest_form_eV": {"r²SCAN": 0.32}}, {"form": "C", "Hf_atom_farthest_off_a_site": {"neighbours_A": {"O": [1.99, 1.99, 2.0, 2.01, 2.17, 2.22]}, "next_atom_beyond_those_A": 2.76, "Voronoi_volume_A3": 8.8, "from_the_nearest_Hf_site_A": 2.26, "Bader_charge_e": 2.55}, "host_atoms_well_off_their_sites": 1, "levels": {"r²SCAN": {"highest_filled": {"eV": -0.02, "share_near_the_defect": 0.01}, "lowest_empty": {"eV": 3.4, "share_near_the_defect": 0.77}}}, "over_the_lowest_form_eV": {"r²SCAN": 0.47}}, {"form": "D", "Hf_atom_farthest_off_a_site": {"neighbours_A": {"O": [1.95, 1.97, 2.06, 2.12, 2.28, 2.29, 2.39]}, "next_atom_beyond_those_A": 2.64, "Voronoi_volume_A3": 9.1, "from_the_nearest_Hf_site_A": 2.08, "Bader_charge_e": 2.55}, "host_atoms_well_off_their_sites": 2, "levels": {"r²SCAN": {"highest_filled": {"eV": -0.03, "share_near_the_defect": 0.02}, "lowest_empty": {"eV": 3.6, "share_near_the_defect": 0.77}}}, "over_the_lowest_form_eV": {"r²SCAN": 1.41}}, {"form": "E", "Hf_atom_farthest_off_a_site": {"neighbours_A": {"O": [1.94, 1.97, 2.08, 2.15, 2.17, 2.25, 2.49]}, "next_atom_beyond_those_A": 2.79, "Voronoi_volume_A3": 9.0, "from_the_nearest_Hf_site_A": 2.14, "Bader_charge_e": 2.56}, "host_atoms_well_off_their_sites": 2, "levels": {"r²SCAN": {"highest_filled": {"eV": -0.03, "share_near_the_defect": 0.02}, "lowest_empty": {"eV": 3.78, "share_near_the_defect": 0.79}}}, "over_the_lowest_form_eV": {"r²SCAN": 1.48}}, {"form": "F", "Hf_atom_farthest_off_a_site": {"neighbours_A": {"O": [1.96, 1.99, 2.03, 2.05, 2.06, 2.39]}, "next_atom_beyond_those_A": 2.87, "Voronoi_volume_A3": 9.2, "from_the_nearest_Hf_site_A": 1.82, "Bader_charge_e": 2.53}, "host_atoms_well_off_their_sites": 3, "levels": {"r²SCAN": {"highest_filled": {"eV": -0.03, "share_near_the_defect": 0.01}, "lowest_empty": {"eV": 3.59, "share_near_the_defect": 0.78}}}, "over_the_lowest_form_eV": {"r²SCAN": 1.59}}, {"form": "G", "Hf_atom_farthest_off_a_site": {"neighbours_A": {"O": [1.94, 1.99, 2.05, 2.12, 2.15, 2.23]}, "next_atom_beyond_those_A": 2.62, "Voronoi_volume_A3": 9.1, "from_the_nearest_Hf_site_A": 2.08, "Bader_charge_e": 2.52}, "host_atoms_well_off_their_sites": 2, "levels": {"r²SCAN": {"highest_filled": {"eV": 0.04, "share_near_the_defect": 0.01}, "lowest_empty": {"eV": 3.38, "share_near_the_defect": 0.81}}}, "over_the_lowest_form_eV": {"r²SCAN": 1.73}}, {"form": "H", "Hf_atom_farthest_off_a_site": {"neighbours_A": {"O": [1.97, 2.0, 2.04, 2.06, 2.15, 2.19]}, "next_atom_beyond_those_A": 2.7, "Voronoi_volume_A3": 9.1, "from_the_nearest_Hf_site_A": 2.17, "Bader_charge_e": 2.54}, "host_atoms_well_off_their_sites": 2, "levels": {"r²SCAN": {"highest_filled": {"eV": 0.02, "share_near_the_defect": 0.05}, "lowest_empty": {"eV": 3.72, "share_near_the_defect": 0.79}}}, "over_the_lowest_form_eV": {"r²SCAN": 1.92}}], "main_hops": [{"hop": 1, "between_forms": ["G", "A"], "atoms_that_move_A": [["Hf", 1.94]], "Hf_at_the_top": {"neighbours_A": {"O": [1.91, 1.99, 2.01, 2.05, 2.15]}, "next_atom_beyond_those_A": 2.78, "Voronoi_volume_A3": 9.8, "Bader_charge_e": 2.51}, "levels": {"r²SCAN": {"highest_filled": {"eV": -0.01, "share_near_the_defect": 0.13}, "lowest_empty": {"eV": 3.5, "share_near_the_defect": 0.9}}, "HSE06": {"highest_filled": {"eV": -0.01, "share_near_the_defect": 0.13}, "lowest_empty": {"eV": 4.49, "share_near_the_defect": 0.91}}}, "top_over_its_two_ends_eV": {"r²SCAN": [0.5, 2.23]}, "top_over_the_lowest_form_eV": {"r²SCAN": 2.23}}, {"hop": 2, "between_forms": ["A", "G"], "atoms_that_move_A": [["Hf", 1.52], ["Hf", 1.17]], "Hf_at_the_top": {"neighbours_A": {"O": [1.91, 1.95, 2.04, 2.12]}, "next_atom_beyond_those_A": 2.53, "Voronoi_volume_A3": 10.6, "Bader_charge_e": 2.63}, "levels": {"r²SCAN": {"highest_filled": {"eV": -0.02, "share_near_the_defect": 0.12}, "lowest_empty": {"eV": 3.2, "share_near_the_defect": 0.88}}, "HSE06": {"highest_filled": {"eV": -0.01, "share_near_the_defect": 0.1}, "lowest_empty": {"eV": 4.22, "share_near_the_defect": 0.88}}}, "top_over_its_two_ends_eV": {"r²SCAN": [2.28, 0.55]}, "top_over_the_lowest_form_eV": {"r²SCAN": 2.28}}], "lowest_route_in_any_direction": {"hops_in_a_repeat": 3, "repeat_A": 5.11, "highest_hop": 2, "migration_barrier_eV": {"r²SCAN": 2.28, "HSE06": 2.28, "DD-PBE0": 2.26, "PBEsol": 2.18}}}], "at_the_boundary": [{"defect": "the Hf interstitial", "searched": {"PET-MAD": {"starts": 272, "forms": 55, "paths": 256}, "r²SCAN": {"forms": 30, "paths": 5, "further_tops_looked_at": 17}}, "forms": [{"form": "A", "Hf_atom_farthest_off_a_site": {"height_A": 3.22, "neighbours_A": {"O": [2.0, 2.01, 2.03, 2.05, 2.12, 2.16]}, "next_atom_beyond_those_A": 2.96, "Voronoi_volume_A3": 9.4, "from_the_nearest_Hf_site_A": 1.73, "Bader_charge_e": 2.58}, "host_atoms_well_off_their_sites": 2, "levels": {"r²SCAN": {"highest_filled": {"eV": 0.35, "share_near_the_defect": 0.0}, "lowest_empty": {"eV": 3.51, "share_near_the_defect": 0.72}}, "HSE06": {"highest_filled": {"eV": 0.37, "share_near_the_defect": 0.0}, "lowest_empty": {"eV": 4.5, "share_near_the_defect": 0.71}}}, "over_the_lowest_form_eV": {"r²SCAN": 0.0}}, {"form": "B", "Hf_atom_farthest_off_a_site": {"height_A": 3.22, "neighbours_A": {"O": [2.01, 2.01, 2.03, 2.05, 2.11, 2.15]}, "next_atom_beyond_those_A": 2.95, "Voronoi_volume_A3": 9.3, "from_the_nearest_Hf_site_A": 1.73, "Bader_charge_e": 2.58}, "host_atoms_well_off_their_sites": 2, "levels": {"r²SCAN": {"highest_filled": {"eV": 0.36, "share_near_the_defect": 0.0}, "lowest_empty": {"eV": 3.49, "share_near_the_defect": 0.71}}, "HSE06": {"highest_filled": {"eV": 0.38, "share_near_the_defect": 0.0}, "lowest_empty": {"eV": 4.48, "share_near_the_defect": 0.71}}}, "over_the_lowest_form_eV": {"r²SCAN": 0.03}}, {"form": "C", "Hf_atom_farthest_off_a_site": {"height_A": 3.32, "neighbours_A": {"O": [1.98, 2.03, 2.03, 2.05, 2.08, 2.24]}, "next_atom_beyond_those_A": 2.92, "Voronoi_volume_A3": 9.2, "from_the_nearest_Hf_site_A": 1.82, "Bader_charge_e": 2.54}, "host_atoms_well_off_their_sites": 2, "levels": {"r²SCAN": {"highest_filled": {"eV": 0.35, "share_near_the_defect": 0.0}, "lowest_empty": {"eV": 3.57, "share_near_the_defect": 0.77}}}, "over_the_lowest_form_eV": {"r²SCAN": 0.39}}, {"form": "D", "Hf_atom_farthest_off_a_site": {"height_A": 3.31, "neighbours_A": {"O": [1.98, 2.03, 2.04, 2.06, 2.08, 2.24]}, "next_atom_beyond_those_A": 2.93, "Voronoi_volume_A3": 9.2, "from_the_nearest_Hf_site_A": 1.8, "Bader_charge_e": 2.53}, "host_atoms_well_off_their_sites": 2, "levels": {"r²SCAN": {"highest_filled": {"eV": 0.34, "share_near_the_defect": 0.0}, "lowest_empty": {"eV": 3.47, "share_near_the_defect": 0.8}}}, "over_the_lowest_form_eV": {"r²SCAN": 0.47}}, {"form": "E", "Hf_atom_farthest_off_a_site": {"height_A": 0.57, "neighbours_A": {"O": [1.96, 1.98, 2.03, 2.03, 2.06, 2.23]}, "next_atom_beyond_those_A": 2.79, "Voronoi_volume_A3": 8.6, "from_the_nearest_Hf_site_A": 2.31, "Bader_charge_e": 2.54}, "host_atoms_well_off_their_sites": 1, "levels": {"r²SCAN": {"highest_filled": {"eV": 0.38, "share_near_the_defect": 0.0}, "lowest_empty": {"eV": 3.22, "share_near_the_defect": 0.71}}}, "over_the_lowest_form_eV": {"r²SCAN": 0.57}}, {"form": "F", "Hf_atom_farthest_off_a_site": {"height_A": 0.49, "neighbours_A": {"O": [1.93, 1.93, 2.02, 2.05, 2.1]}, "next_atom_beyond_those_A": 2.5, "Voronoi_volume_A3": 9.1, "from_the_nearest_Hf_site_A": 2.37, "Bader_charge_e": 2.5}, "host_atoms_well_off_their_sites": 1, "levels": {"r²SCAN": {"highest_filled": {"eV": 0.37, "share_near_the_defect": 0.0}, "lowest_empty": {"eV": 3.51, "share_near_the_defect": 0.69}}}, "over_the_lowest_form_eV": {"r²SCAN": 0.71}}, {"form": "G", "Hf_atom_farthest_off_a_site": {"height_A": 2.39, "neighbours_A": {"O": [1.95, 1.97, 2.09, 2.11, 2.19, 2.26]}, "next_atom_beyond_those_A": 2.86, "Voronoi_volume_A3": 9.3, "from_the_nearest_Hf_site_A": 2.1, "Bader_charge_e": 2.58}, "host_atoms_well_off_their_sites": 4, "levels": {"r²SCAN": {"highest_filled": {"eV": 0.36, "share_near_the_defect": 0.0}, "lowest_empty": {"eV": 3.43, "share_near_the_defect": 0.77}}}, "over_the_lowest_form_eV": {"r²SCAN": 0.85}}, {"form": "H", "Hf_atom_farthest_off_a_site": {"height_A": 2.44, "neighbours_A": {"O": [1.96, 2.0, 2.05, 2.05, 2.08, 2.22]}, "next_atom_beyond_those_A": 2.78, "Voronoi_volume_A3": 8.7, "from_the_nearest_Hf_site_A": 2.18, "Bader_charge_e": 2.55}, "host_atoms_well_off_their_sites": 1, "levels": {"r²SCAN": {"highest_filled": {"eV": 0.36, "share_near_the_defect": 0.0}, "lowest_empty": {"eV": 3.09, "share_near_the_defect": 0.68}}}, "over_the_lowest_form_eV": {"r²SCAN": 0.89}}, {"form": "I", "Hf_atom_farthest_off_a_site": {"height_A": 0.85, "neighbours_A": {"O": [1.95, 1.96, 2.01, 2.04, 2.2, 2.22]}, "next_atom_beyond_those_A": 2.9, "Voronoi_volume_A3": 9.0, "from_the_nearest_Hf_site_A": 2.06, "Bader_charge_e": 2.59}, "host_atoms_well_off_their_sites": 3, "levels": {"r²SCAN": {"highest_filled": {"eV": 0.37, "share_near_the_defect": 0.0}, "lowest_empty": {"eV": 3.6, "share_near_the_defect": 0.42}}}, "over_the_lowest_form_eV": {"r²SCAN": 2.19}}, {"form": "J", "Hf_atom_farthest_off_a_site": {"height_A": 2.34, "neighbours_A": {"O": [1.91, 2.05, 2.16, 2.16, 2.24, 2.26]}, "next_atom_beyond_those_A": 2.67, "Voronoi_volume_A3": 9.6, "from_the_nearest_Hf_site_A": 2.23, "Bader_charge_e": 2.58}, "host_atoms_well_off_their_sites": 2, "levels": {"r²SCAN": {"highest_filled": {"eV": 0.36, "share_near_the_defect": 0.0}, "lowest_empty": {"eV": 3.31, "share_near_the_defect": 0.59}}}, "over_the_lowest_form_eV": {"r²SCAN": 2.61}}], "main_hops": [{"hop": 1, "between_forms": ["F", "I"], "atoms_that_move_A": [["Hf", 1.12], ["O", 1.09], ["O", 1.06], ["O", 0.85]], "Hf_at_the_top": {"height_A": 3.0, "neighbours_A": {"O": [2.01, 2.02, 2.05, 2.13, 2.24, 2.35]}, "next_atom_beyond_those_A": 2.77, "Voronoi_volume_A3": 9.9, "Bader_charge_e": 2.65}, "levels": {"r²SCAN": {"highest_filled": {"eV": 0.38, "share_near_the_defect": 0.0}, "lowest_empty": {"eV": 3.57, "share_near_the_defect": 0.78}}}, "top_over_its_two_ends_eV": {"r²SCAN": [1.52, 0.04]}, "top_over_the_lowest_form_eV": {"r²SCAN": 2.22}}, {"hop": 2, "between_forms": ["A", "I"], "atoms_that_move_A": [["Hf", 2.04], ["Hf", 1.87], ["Hf", 1.46], ["O", 1.05], ["O", 1.04], ["O", 0.81]], "Hf_at_the_top": {"height_A": 1.73, "neighbours_A": {"O": [1.96, 1.96, 2.14, 2.16, 2.17]}, "next_atom_beyond_those_A": 2.79, "Voronoi_volume_A3": 10.4, "Bader_charge_e": 2.65}, "levels": {"r²SCAN": {"highest_filled": {"eV": 0.32, "share_near_the_defect": 0.0}, "lowest_empty": {"eV": 2.99, "share_near_the_defect": 0.9}}, "HSE06": {"highest_filled": {"eV": 0.34, "share_near_the_defect": 0.0}, "lowest_empty": {"eV": 3.97, "share_near_the_defect": 0.91}}}, "top_over_its_two_ends_eV": {"r²SCAN": [2.56, 0.38]}, "top_over_the_lowest_form_eV": {"r²SCAN": 2.56}}, {"hop": 3, "between_forms": ["J", "H"], "atoms_that_move_A": [["Hf", 1.57]], "Hf_at_the_top": {"height_A": 0.29, "neighbours_A": {"O": [1.91, 1.96, 2.05, 2.12]}, "next_atom_beyond_those_A": 2.47, "Voronoi_volume_A3": 10.6, "Bader_charge_e": 2.63}, "levels": {"r²SCAN": {"highest_filled": {"eV": 0.37, "share_near_the_defect": 0.0}, "lowest_empty": {"eV": 3.22, "share_near_the_defect": 0.65}}, "HSE06": {"highest_filled": {"eV": 0.39, "share_near_the_defect": 0.0}, "lowest_empty": {"eV": 4.22, "share_near_the_defect": 0.66}}}, "top_over_its_two_ends_eV": {"r²SCAN": [0.23, 1.94]}, "top_over_the_lowest_form_eV": {"r²SCAN": 2.84}}, {"hop": 4, "between_forms": ["F", "J"], "atoms_that_move_A": [["Hf", 2.1]], "Hf_at_the_top": {"height_A": 2.25, "neighbours_A": {"O": [1.9, 2.05, 2.24, 2.25, 2.35]}, "next_atom_beyond_those_A": 2.48, "Voronoi_volume_A3": 10.2, "Bader_charge_e": 2.57}, "levels": {"r²SCAN": {"highest_filled": {"eV": 0.38, "share_near_the_defect": 0.0}, "lowest_empty": {"eV": 3.74, "share_near_the_defect": 0.73}}, "HSE06": {"highest_filled": {"eV": 0.41, "share_near_the_defect": 0.0}, "lowest_empty": {"eV": 4.76, "share_near_the_defect": 0.72}}}, "top_over_its_two_ends_eV": {"r²SCAN": [2.13, 0.23]}, "top_over_the_lowest_form_eV": {"r²SCAN": 2.84}}], "lowest_route_along_[101]": {"hops_in_a_repeat": 3, "repeat_A": {"[101]": 6.73, "normal to [101]": 0.0}, "highest_hop": 2, "migration_barrier_eV": {"r²SCAN": 2.56, "HSE06": 2.49, "DD-PBE0": 2.48, "PBEsol": 2.48}}, "lowest_route_along_the_normal_to_[101]": {"hops_in_a_repeat": 3, "repeat_A": {"[101]": 3.22, "normal to [101]": 6.53}, "highest_hop": 4, "migration_barrier_eV": {"r²SCAN": 2.84, "HSE06": 2.9, "DD-PBE0": 2.88, "PBEsol": 2.7}}}], "result": {"in the perfect crystal": {"migration_barrier_eV": {"r²SCAN": 2.28, "HSE06": 2.28, "DD-PBE0": 2.26, "PBEsol": 2.18}}, "along [101]": {"migration_barrier_eV": {"r²SCAN": 2.56, "HSE06": 2.49, "DD-PBE0": 2.48, "PBEsol": 2.48}}, "along the normal to [101]": {"migration_barrier_eV": {"r²SCAN": 2.84, "HSE06": 2.9, "DD-PBE0": 2.88, "PBEsol": 2.7}}, "easiest_direction_less_the_perfect_crystal_eV": {"r²SCAN": 0.28, "HSE06": 0.21, "DD-PBE0": 0.22, "PBEsol": 0.29}, "agreement": "The methods agree on the sign. In r²SCAN, HSE06, DD-PBE0 and PBEsol the migration barrier is higher along the boundary. They span 0.08 eV, or 28% of the largest. A charged cell gives no segregation energy, so this doesn't say whether the boundary carries more or less than the crystal. A barrier can be higher only because the defect is bound.", "log10_rates": {"about": "The common logarithm of (kT/h) exp(−E/kT), per second, with that migration barrier as E. The prefactor is assumed, and entropies and correlation are left out, so it may be off by a few powers of ten. It's for a defect that is already there.", "at_400_C": {"easiest direction": {"r²SCAN": -6.0, "HSE06": -5.5, "DD-PBE0": -5.4, "PBEsol": -5.4, "spread": 0.6}, "perfect crystal": {"r²SCAN": -3.9, "HSE06": -3.9, "DD-PBE0": -3.8, "PBEsol": -3.2, "spread": 0.7}}, "at_1000_C": {"easiest direction": {"r²SCAN": 3.3, "HSE06": 3.6, "DD-PBE0": 3.6, "PBEsol": 3.6, "spread": 0.3}, "perfect crystal": {"r²SCAN": 4.4, "HSE06": 4.4, "DD-PBE0": 4.5, "PBEsol": 4.8, "spread": 0.4}}}}, "structures": {"of": "the Hf interstitial, at the boundary, relaxed in r²SCAN", "cell_A": [[10.2331, -6.5272, 0.0], [9.9524, 6.5272, 0.0], [3.0351, 1.2752, 31.4417]], "boundary_at_z_A": 15.72, "symbols": "O O O O O O O O O O O O O O O O O O O O O O O O O O O O O O O O O Hf Hf Hf Hf Hf Hf Hf Hf Hf Hf Hf Hf Hf Hf Hf O O O O O O O O O O O O O O O O O O O O O O O O O O O O O O O O O O O O O O O O O O O O O O O O O O O O O O O O O O O O O O O O O O O O O O O O O O O O O O O O O O O O O O O O O O O O O O O O O O O O O O O O O O O O O O O O O O O O O O O O O O O O O O O O O O O O O O O O O O O O O O O O O O O O O O O O O O O O O O O O O O O O O O O O O O O O O O O O O O O O O O O O O O O O O O O O O O O O O O O O O O O O O O O Hf Hf Hf Hf Hf Hf Hf Hf Hf Hf Hf Hf Hf Hf Hf Hf Hf Hf Hf Hf Hf Hf Hf Hf Hf Hf Hf Hf Hf Hf Hf Hf Hf Hf Hf Hf Hf Hf Hf Hf Hf Hf Hf Hf Hf Hf Hf Hf Hf Hf Hf Hf Hf Hf Hf Hf Hf Hf Hf Hf Hf Hf Hf Hf Hf Hf Hf Hf Hf Hf Hf Hf Hf Hf Hf Hf Hf Hf Hf Hf Hf Hf Hf Hf Hf Hf Hf Hf Hf Hf Hf Hf Hf Hf Hf Hf Hf Hf Hf Hf Hf Hf Hf Hf Hf Hf", "lowest_form_A": [[1.64, 0.7, 0.04], [6.51, 3.79, 0.26], [9.49, 5.94, 0.46], [11.15, 6.3, 28.29], [6.61, 3.23, 28.53], [6.54, 7.48, 28.91], [9.45, 7.44, 29.64], [9.53, 3.21, 29.77], [4.9, 4.57, 30.09], [7.65, 5.57, 30.31], [7.56, 2.6, 31.12], [8.37, 0.7, 0.04], [13.23, 3.79, 0.26], [16.22, 5.94, 0.46], [17.88, 6.3, 28.29], [13.34, 3.23, 28.53], [13.27, 7.48, 28.91], [16.18, 7.44, 29.64], [16.26, 3.21, 29.77], [11.63, 4.57, 30.09], [14.38, 5.57, 30.31], [14.29, 2.6, 31.12], [15.1, 0.7, 0.04], [19.96, 3.79, 0.26], [22.94, 5.94, 0.46], [24.6, 6.3, 28.29], [20.07, 3.23, 28.53], [20.0, 7.48, 28.91], [22.9, 7.44, 29.64], [22.98, 3.21, 29.77], [18.35, 4.57, 30.09], [21.11, 5.57, 30.31], [21.02, 2.6, 31.12], [6.44, 1.58, 0.52], [6.33, 5.41, 28.83], [8.05, 1.82, 29.11], [4.75, 2.41, 29.32], [9.6, 5.37, 29.49], [13.17, 1.58, 0.52], [13.06, 5.41, 28.83], [14.78, 1.82, 29.11], [11.48, 2.41, 29.32], [16.33, 5.37, 29.49], [19.9, 1.58, 0.52], [19.79, 5.41, 28.83], [21.51, 1.82, 29.11], [18.21, 2.41, 29.32], [23.06, 5.37, 29.49], [3.48, 3.58, 1.24], [6.7, 5.9, 1.57], [8.0, 2.43, 1.83], [5.22, 1.6, 2.14], [4.49, 5.6, 2.78], [8.43, 4.76, 3.16], [3.02, 1.33, 3.41], [6.26, 3.63, 3.81], [6.91, 1.19, 4.33], [3.45, 3.49, 4.7], [7.95, 6.58, 4.91], [5.15, 5.75, 5.28], [8.01, 3.17, 5.95], [5.19, 2.38, 6.34], [9.7, 5.46, 6.54], [3.01, 1.25, 7.0], [6.88, 5.31, 7.43], [6.94, 1.09, 7.84], [4.69, 4.21, 8.11], [8.64, 3.36, 8.41], [4.78, 0.74, 9.1], [5.13, 6.48, 9.47], [6.46, 3.04, 9.66], [9.72, 5.34, 10.08], [3.65, 2.91, 10.55], [6.87, 5.21, 10.95], [8.15, 1.83, 11.22], [5.44, 0.96, 11.63], [4.72, 4.86, 12.44], [8.65, 4.12, 12.55], [3.22, 0.55, 12.72], [6.32, 3.1, 13.28], [7.12, 0.59, 13.87], [3.32, 2.39, 14.27], [8.38, 5.9, 14.35], [5.86, 5.39, 14.86], [5.34, 2.39, 15.48], [8.08, 3.27, 15.81], [10.21, 4.58, 16.09], [6.86, 6.94, 16.39], [9.7, 6.85, 16.89], [6.37, 4.58, 17.38], [8.58, 1.49, 17.57], [4.66, 2.47, 17.97], [8.6, 4.84, 18.51], [4.65, 5.74, 18.89], [6.87, 2.61, 19.2], [6.83, 6.86, 19.53], [2.91, 2.74, 20.06], [9.63, 6.95, 20.43], [5.1, 3.9, 20.65], [7.94, 4.72, 21.03], [11.81, 7.22, 21.7], [4.64, 1.58, 22.06], [10.1, 4.99, 22.28], [6.82, 2.7, 22.65], [6.17, 5.13, 23.2], [9.63, 2.83, 23.58], [8.35, 6.26, 23.79], [11.15, 7.12, 24.17], [5.08, 3.09, 24.83], [7.89, 3.92, 25.19], [6.6, 7.39, 25.43], [10.08, 5.08, 25.74], [9.39, 7.5, 26.35], [6.15, 5.21, 26.67], [8.35, 2.13, 26.97], [4.41, 2.98, 27.35], [8.37, 5.26, 27.89], [10.2, 3.58, 1.24], [13.42, 5.9, 1.57], [14.72, 2.43, 1.83], [11.95, 1.6, 2.15], [11.22, 5.6, 2.79], [15.16, 4.77, 3.16], [9.74, 1.33, 3.41], [12.99, 3.64, 3.81], [13.65, 1.19, 4.34], [10.18, 3.49, 4.7], [14.68, 6.59, 4.92], [11.88, 5.78, 5.29], [14.73, 3.2, 5.95], [11.92, 2.36, 6.33], [16.42, 5.46, 6.54], [9.75, 1.24, 6.99], [13.62, 5.34, 7.43], [13.68, 1.1, 7.8], [11.44, 4.2, 8.06], [15.35, 3.35, 8.44], [11.54, 0.67, 9.12], [11.89, 6.48, 9.48], [13.16, 3.03, 9.66], [16.45, 5.35, 10.09], [10.38, 2.87, 10.55], [13.61, 5.18, 10.94], [14.92, 1.77, 11.22], [12.2, 0.88, 11.65], [11.4, 4.88, 12.24], [15.34, 4.1, 12.58], [9.88, 0.72, 12.76], [13.12, 2.95, 13.13], [13.89, 0.58, 13.8], [10.07, 2.78, 14.16], [14.98, 5.77, 14.39], [12.14, 5.24, 14.71], [12.03, 2.28, 15.54], [14.84, 2.81, 15.47], [16.83, 4.59, 16.08], [13.51, 6.89, 16.27], [16.4, 6.93, 16.87], [13.18, 4.52, 17.26], [15.31, 1.58, 17.61], [11.38, 2.49, 17.95], [15.33, 4.86, 18.51], [11.4, 5.65, 18.86], [13.57, 2.6, 19.18], [13.56, 6.83, 19.51], [9.65, 2.74, 20.08], [16.35, 6.96, 20.44], [11.84, 3.89, 20.67], [14.65, 4.71, 21.02], [18.54, 7.23, 21.7], [11.38, 1.57, 22.07], [16.82, 4.99, 22.28], [13.56, 2.7, 22.65], [12.9, 5.13, 23.2], [16.36, 2.83, 23.58], [15.08, 6.26, 23.79], [17.88, 7.12, 24.17], [11.81, 3.09, 24.84], [14.62, 3.92, 25.19], [13.33, 7.39, 25.43], [16.81, 5.08, 25.74], [16.12, 7.5, 26.35], [12.88, 5.21, 26.67], [15.08, 2.13, 26.97], [11.14, 2.99, 27.35], [15.1, 5.26, 27.89], [16.93, 3.58, 1.24], [20.15, 5.9, 1.57], [21.45, 2.43, 1.83], [18.68, 1.6, 2.15], [17.94, 5.6, 2.79], [21.89, 4.76, 3.16], [16.47, 1.33, 3.41], [19.72, 3.64, 3.82], [20.37, 1.19, 4.33], [16.91, 3.49, 4.7], [21.41, 6.58, 4.91], [18.6, 5.78, 5.28], [21.46, 3.16, 5.96], [18.64, 2.37, 6.34], [23.16, 5.46, 6.54], [16.47, 1.24, 6.95], [20.33, 5.32, 7.41], [20.39, 1.09, 7.85], [18.16, 4.21, 8.07], [22.11, 3.46, 8.42], [18.2, 0.75, 9.09], [18.63, 6.51, 9.51], [19.9, 3.04, 9.68], [23.22, 5.4, 10.42], [17.11, 2.92, 10.58], [20.38, 5.2, 11.0], [21.65, 1.77, 11.16], [18.87, 0.92, 11.61], [18.13, 4.93, 12.25], [22.13, 4.02, 12.54], [16.69, 0.67, 12.82], [19.94, 2.97, 13.16], [20.65, 0.61, 13.9], [17.0, 2.8, 14.07], [21.67, 5.96, 14.11], [18.81, 5.24, 14.73], [18.82, 2.26, 15.54], [21.59, 3.33, 15.9], [23.84, 4.51, 16.08], [20.24, 6.88, 16.18], [23.19, 6.84, 16.8], [19.84, 4.61, 17.32], [21.99, 1.46, 17.6], [18.1, 2.58, 17.98], [22.07, 4.88, 18.45], [18.09, 5.7, 18.86], [20.32, 2.61, 19.19], [20.28, 6.84, 19.52], [16.39, 2.76, 20.12], [23.08, 6.97, 20.44], [18.58, 3.92, 20.66], [21.39, 4.71, 21.0], [25.27, 7.23, 21.71], [18.11, 1.57, 22.06], [23.55, 4.99, 22.27], [20.29, 2.7, 22.64], [19.63, 5.13, 23.19], [23.09, 2.83, 23.58], [21.81, 6.26, 23.79], [24.61, 7.12, 24.17], [18.54, 3.09, 24.83], [21.34, 3.92, 25.18], [20.06, 7.38, 25.43], [23.54, 5.08, 25.74], [22.85, 7.5, 26.35], [19.61, 5.21, 26.67], [21.8, 2.13, 26.97], [17.87, 2.99, 27.35], [21.83, 5.26, 27.89], [4.76, 5.14, 0.71], [8.29, 4.45, 1.1], [3.26, 1.53, 1.22], [6.43, 5.67, 3.66], [8.21, 2.71, 3.93], [4.97, 2.08, 4.1], [3.23, 5.68, 4.36], [3.21, 3.28, 6.8], [4.97, 0.34, 7.05], [4.96, 6.2, 7.22], [6.72, 3.27, 7.48], [6.69, 0.85, 9.96], [4.99, 4.42, 10.17], [8.44, 3.8, 10.35], [3.48, 0.84, 10.62], [6.92, 5.18, 13.06], [8.32, 2.11, 13.24], [5.14, 1.15, 13.62], [4.66, 3.98, 14.39], [3.29, 2.36, 16.53], [8.24, 5.39, 16.57], [5.0, 6.08, 16.86], [6.69, 2.44, 17.1], [6.64, 4.81, 19.51], [8.38, 1.19, 19.76], [4.88, 1.86, 19.95], [9.87, 4.77, 20.15], [9.86, 7.18, 22.61], [4.88, 3.59, 22.88], [8.13, 4.23, 23.04], [6.38, 7.18, 23.3], [9.87, 3.04, 25.76], [8.13, 5.95, 25.98], [11.36, 6.62, 26.16], [6.38, 3.02, 26.41], [11.49, 5.13, 0.71], [15.01, 4.45, 1.1], [9.98, 1.53, 1.22], [13.16, 5.67, 3.67], [14.94, 2.71, 3.93], [11.7, 2.08, 4.11], [9.96, 5.68, 4.36], [9.96, 3.27, 6.81], [11.68, 0.33, 7.04], [11.67, 6.22, 7.25], [13.43, 3.32, 7.48], [13.48, 0.97, 9.85], [11.66, 4.46, 10.21], [15.16, 3.81, 10.41], [10.19, 0.85, 10.65], [13.35, 4.96, 13.11], [15.1, 2.15, 13.42], [11.74, 1.56, 13.74], [10.26, 4.99, 13.91], [10.1, 2.44, 16.43], [15.01, 5.5, 16.63], [11.66, 5.95, 16.79], [13.4, 2.37, 17.02], [13.37, 4.76, 19.48], [15.1, 1.23, 19.77], [11.61, 1.86, 19.94], [16.61, 4.79, 20.16], [16.59, 7.18, 22.62], [11.61, 3.59, 22.88], [14.86, 4.23, 23.04], [13.1, 7.17, 23.31], [16.6, 3.04, 25.76], [14.86, 5.95, 25.98], [18.09, 6.62, 26.16], [13.11, 3.02, 26.41], [18.22, 5.13, 0.71], [21.74, 4.45, 1.1], [16.71, 1.54, 1.22], [19.88, 5.67, 3.67], [21.67, 2.71, 3.94], [18.42, 2.08, 4.11], [16.68, 5.68, 4.36], [16.66, 3.28, 6.83], [18.42, 0.34, 7.05], [18.4, 6.21, 7.24], [20.15, 3.28, 7.5], [20.1, 0.83, 9.96], [18.39, 4.47, 10.22], [21.83, 3.74, 10.36], [16.92, 0.91, 10.67], [20.02, 5.01, 13.17], [21.83, 2.02, 13.2], [18.65, 1.46, 13.66], [16.92, 4.91, 13.88], [16.89, 2.44, 16.38], [21.74, 5.38, 16.5], [18.41, 6.0, 16.77], [20.1, 2.4, 17.07], [20.09, 4.8, 19.46], [21.83, 1.18, 19.76], [18.34, 1.88, 19.94], [23.32, 4.79, 20.14], [23.32, 7.18, 22.61], [18.34, 3.59, 22.87], [21.58, 4.23, 23.03], [19.83, 7.17, 23.3], [23.32, 3.04, 25.76], [21.58, 5.94, 25.97], [24.82, 6.62, 26.16], [19.84, 3.02, 26.4], [2.91, 5.79, 12.5]], "top_of_the_easiest_route_A": [[1.64, 0.7, 0.04], [6.51, 3.79, 0.26], [9.49, 5.94, 0.46], [11.15, 6.3, 28.29], [6.61, 3.23, 28.53], [6.54, 7.48, 28.91], [9.45, 7.44, 29.64], [9.53, 3.21, 29.77], [4.9, 4.57, 30.09], [7.65, 5.57, 30.31], [7.56, 2.6, 31.12], [8.37, 0.7, 0.04], [13.23, 3.79, 0.26], [16.22, 5.94, 0.46], [17.88, 6.3, 28.29], [13.34, 3.23, 28.53], [13.27, 7.48, 28.91], [16.18, 7.44, 29.64], [16.26, 3.21, 29.77], [11.63, 4.57, 30.09], [14.38, 5.57, 30.31], [14.29, 2.6, 31.12], [15.1, 0.7, 0.04], [19.96, 3.79, 0.26], [22.94, 5.94, 0.46], [24.6, 6.3, 28.29], [20.07, 3.23, 28.53], [20.0, 7.48, 28.91], [22.9, 7.44, 29.64], [22.98, 3.21, 29.77], [18.35, 4.57, 30.09], [21.11, 5.57, 30.31], [21.02, 2.6, 31.12], [6.44, 1.58, 0.52], [6.33, 5.41, 28.83], [8.05, 1.82, 29.11], [4.75, 2.41, 29.32], [9.6, 5.37, 29.49], [13.17, 1.58, 0.52], [13.06, 5.41, 28.83], [14.78, 1.82, 29.11], [11.48, 2.41, 29.32], [16.33, 5.37, 29.49], [19.9, 1.58, 0.52], [19.79, 5.41, 28.83], [21.51, 1.82, 29.11], [18.21, 2.41, 29.32], [23.06, 5.37, 29.49], [3.48, 3.58, 1.24], [6.7, 5.9, 1.56], [7.99, 2.43, 1.82], [5.22, 1.6, 2.14], [4.49, 5.6, 2.77], [8.43, 4.76, 3.16], [3.02, 1.33, 3.4], [6.26, 3.63, 3.8], [6.91, 1.19, 4.32], [3.45, 3.49, 4.69], [7.95, 6.58, 4.91], [5.16, 5.76, 5.26], [8.0, 3.17, 5.94], [5.19, 2.36, 6.32], [9.7, 5.46, 6.53], [3.03, 1.25, 7.02], [6.89, 5.3, 7.41], [6.94, 1.08, 7.85], [4.68, 4.19, 8.07], [8.63, 3.36, 8.41], [4.81, 0.59, 9.1], [5.14, 6.42, 9.48], [6.44, 3.04, 9.67], [9.73, 5.34, 10.07], [3.62, 2.84, 10.38], [6.88, 5.18, 10.99], [8.21, 1.79, 11.15], [5.42, 1.06, 11.58], [4.79, 4.5, 12.34], [8.69, 4.05, 12.53], [3.24, 0.59, 12.75], [6.59, 2.89, 13.32], [7.18, 0.47, 13.75], [3.35, 2.61, 14.27], [8.28, 5.78, 14.35], [5.42, 5.26, 14.76], [5.38, 2.18, 15.55], [8.11, 3.31, 15.91], [10.21, 4.59, 16.09], [6.81, 6.82, 16.28], [9.69, 6.88, 16.9], [6.34, 4.57, 17.36], [8.62, 1.57, 17.66], [4.7, 2.43, 17.98], [8.59, 4.84, 18.52], [4.64, 5.74, 18.89], [6.86, 2.62, 19.23], [6.84, 6.86, 19.54], [2.92, 2.77, 20.07], [9.63, 6.97, 20.42], [5.11, 3.92, 20.67], [7.94, 4.74, 21.04], [11.81, 7.26, 21.67], [4.64, 1.6, 22.09], [10.1, 5.01, 22.28], [6.83, 2.72, 22.65], [6.18, 5.15, 23.22], [9.64, 2.85, 23.59], [8.36, 6.28, 23.79], [11.14, 7.13, 24.16], [5.08, 3.09, 24.84], [7.89, 3.93, 25.19], [6.61, 7.39, 25.44], [10.09, 5.09, 25.74], [9.39, 7.51, 26.35], [6.15, 5.21, 26.67], [8.35, 2.14, 26.98], [4.41, 3.0, 27.36], [8.37, 5.26, 27.89], [10.2, 3.58, 1.23], [13.42, 5.9, 1.57], [14.72, 2.43, 1.83], [11.95, 1.61, 2.14], [11.22, 5.59, 2.78], [15.16, 4.76, 3.16], [9.74, 1.33, 3.4], [12.99, 3.64, 3.82], [13.64, 1.19, 4.32], [10.18, 3.49, 4.69], [14.69, 6.58, 4.9], [11.87, 5.8, 5.27], [14.76, 3.18, 5.95], [11.92, 2.36, 6.31], [16.44, 5.45, 6.54], [9.74, 1.23, 6.99], [13.61, 5.32, 7.36], [13.72, 1.1, 7.76], [11.44, 4.2, 8.04], [15.39, 3.42, 8.44], [11.55, 0.71, 9.01], [11.92, 6.46, 9.46], [13.2, 3.06, 9.61], [16.54, 5.34, 10.35], [10.35, 2.94, 10.44], [13.66, 5.16, 10.98], [14.96, 1.78, 11.13], [12.16, 1.22, 11.38], [11.44, 4.82, 12.24], [15.31, 3.99, 12.65], [10.16, 0.64, 12.64], [13.18, 2.89, 13.23], [13.64, 0.23, 13.32], [10.07, 2.7, 14.21], [14.93, 5.9, 14.33], [12.13, 5.17, 14.7], [12.04, 2.32, 15.61], [14.81, 1.89, 15.34], [16.15, 4.24, 15.89], [13.43, 6.9, 16.23], [16.56, 6.84, 16.84], [13.2, 4.51, 17.23], [15.34, 1.58, 17.67], [11.4, 2.5, 17.99], [15.32, 4.99, 18.56], [11.41, 5.72, 18.81], [13.59, 2.63, 19.2], [13.55, 6.88, 19.49], [9.66, 2.77, 20.14], [16.34, 6.99, 20.5], [11.84, 3.94, 20.65], [14.63, 4.74, 21.04], [18.54, 7.23, 21.74], [11.38, 1.59, 22.08], [16.82, 5.01, 22.31], [13.56, 2.71, 22.65], [12.89, 5.15, 23.21], [16.36, 2.84, 23.58], [15.07, 6.28, 23.8], [17.88, 7.15, 24.2], [11.81, 3.09, 24.83], [14.61, 3.93, 25.19], [13.32, 7.4, 25.43], [16.81, 5.09, 25.74], [16.12, 7.51, 26.36], [12.88, 5.22, 26.67], [15.08, 2.14, 26.97], [11.14, 3.0, 27.35], [15.1, 5.26, 27.89], [16.93, 3.58, 1.24], [20.15, 5.9, 1.56], [21.45, 2.43, 1.82], [18.67, 1.6, 2.14], [17.94, 5.6, 2.78], [21.89, 4.76, 3.16], [16.47, 1.33, 3.4], [19.72, 3.64, 3.81], [20.36, 1.19, 4.31], [16.92, 3.49, 4.7], [21.41, 6.58, 4.87], [18.6, 5.78, 5.27], [21.45, 3.14, 5.95], [18.65, 2.36, 6.32], [23.16, 5.46, 6.51], [16.48, 1.23, 6.98], [20.34, 5.31, 7.36], [20.39, 1.09, 7.85], [18.18, 4.19, 8.11], [22.08, 3.47, 8.37], [18.2, 0.72, 9.09], [18.62, 6.44, 9.49], [19.91, 3.02, 9.71], [23.15, 5.42, 10.45], [17.16, 2.89, 10.62], [20.52, 5.23, 10.88], [21.67, 1.7, 11.17], [18.85, 0.87, 11.6], [18.34, 4.76, 12.52], [22.23, 3.94, 12.54], [16.62, 0.5, 12.79], [19.96, 2.76, 13.09], [20.64, 0.5, 13.92], [16.96, 2.66, 14.0], [21.61, 5.78, 14.24], [18.46, 5.08, 15.15], [18.79, 2.24, 15.45], [21.11, 3.58, 15.54], [23.6, 4.53, 16.15], [20.23, 6.91, 16.2], [23.12, 6.85, 16.95], [19.84, 4.63, 17.46], [21.98, 1.68, 17.44], [18.07, 2.52, 17.89], [22.06, 4.85, 18.55], [18.09, 5.75, 18.98], [20.28, 2.62, 19.19], [20.29, 6.86, 19.54], [16.38, 2.78, 20.11], [23.08, 6.98, 20.46], [18.56, 3.91, 20.69], [21.41, 4.73, 21.06], [25.28, 7.23, 21.72], [18.11, 1.58, 22.06], [23.57, 5.01, 22.31], [20.29, 2.71, 22.66], [19.63, 5.14, 23.22], [23.09, 2.84, 23.6], [21.81, 6.27, 23.81], [24.61, 7.15, 24.19], [18.54, 3.09, 24.84], [21.34, 3.93, 25.2], [20.07, 7.4, 25.45], [23.54, 5.09, 25.74], [22.85, 7.51, 26.36], [19.61, 5.21, 26.67], [21.8, 2.13, 26.97], [17.87, 3.0, 27.35], [21.83, 5.26, 27.89], [4.77, 5.14, 0.71], [8.29, 4.45, 1.1], [3.25, 1.54, 1.22], [6.44, 5.67, 3.66], [8.21, 2.71, 3.93], [4.98, 2.08, 4.1], [3.23, 5.69, 4.34], [3.22, 3.27, 6.78], [4.98, 0.33, 7.03], [4.97, 6.18, 7.21], [6.7, 3.27, 7.49], [6.69, 0.83, 9.95], [4.96, 4.41, 10.24], [8.42, 3.84, 10.35], [3.53, 0.81, 10.63], [6.74, 4.91, 13.12], [8.41, 1.98, 13.15], [5.21, 1.35, 13.64], [3.68, 4.71, 14.03], [3.48, 2.4, 16.45], [8.25, 5.37, 16.59], [4.95, 6.07, 16.8], [6.69, 2.44, 17.09], [6.63, 4.82, 19.51], [8.38, 1.24, 19.84], [4.89, 1.88, 19.99], [9.87, 4.81, 20.16], [9.86, 7.2, 22.6], [4.88, 3.61, 22.9], [8.14, 4.25, 23.05], [6.38, 7.19, 23.31], [9.87, 3.05, 25.76], [8.13, 5.95, 25.98], [11.36, 6.63, 26.17], [6.38, 3.03, 26.41], [11.5, 5.14, 0.72], [15.01, 4.45, 1.11], [9.98, 1.54, 1.22], [13.16, 5.68, 3.67], [14.95, 2.71, 3.94], [11.7, 2.09, 4.1], [9.95, 5.68, 4.36], [9.94, 3.26, 6.8], [11.69, 0.33, 6.99], [11.67, 6.21, 7.24], [13.44, 3.31, 7.46], [13.51, 0.96, 9.81], [11.7, 4.47, 10.18], [15.2, 3.79, 10.41], [10.16, 0.98, 10.46], [13.38, 4.97, 13.13], [15.1, 1.92, 13.33], [11.82, 1.62, 13.84], [10.22, 4.93, 13.87], [10.09, 2.5, 16.47], [14.97, 5.63, 16.67], [11.62, 6.0, 16.74], [13.43, 2.35, 17.08], [13.37, 4.8, 19.47], [15.11, 1.23, 19.78], [11.62, 1.89, 19.97], [16.58, 4.81, 20.2], [16.58, 7.2, 22.66], [11.6, 3.61, 22.88], [14.85, 4.24, 23.06], [13.09, 7.19, 23.31], [16.6, 3.05, 25.76], [14.85, 5.96, 25.98], [18.09, 6.62, 26.18], [13.11, 3.03, 26.41], [18.22, 5.14, 0.71], [21.74, 4.45, 1.1], [16.71, 1.54, 1.22], [19.88, 5.67, 3.66], [21.66, 2.71, 3.94], [18.42, 2.08, 4.1], [16.69, 5.68, 4.36], [16.69, 3.27, 6.84], [18.42, 0.33, 7.05], [18.4, 6.18, 7.25], [20.13, 3.29, 7.5], [20.11, 0.81, 9.95], [18.45, 4.45, 10.4], [21.87, 3.62, 10.29], [16.93, 0.85, 10.66], [19.92, 4.5, 13.99], [21.87, 1.91, 13.2], [18.58, 1.27, 13.61], [16.76, 4.89, 13.88], [16.84, 2.31, 16.26], [21.7, 5.42, 16.67], [18.49, 6.11, 16.98], [20.02, 2.44, 17.03], [20.09, 4.8, 19.58], [21.83, 1.23, 19.73], [18.33, 1.89, 19.92], [23.35, 4.81, 20.18], [23.32, 7.2, 22.63], [18.34, 3.6, 22.89], [21.59, 4.24, 23.07], [19.84, 7.19, 23.33], [23.32, 3.05, 25.77], [21.59, 5.96, 25.99], [24.82, 6.63, 26.17], [19.84, 3.03, 26.41], [1.8, 5.92, 12.12]]}, "notes_on_the_results": {"doubts": ["For the Hf interstitial, at the boundary: the two grains differ in potential, which draws its charge to one side, and which a real boundary's space charge would partly screen."]}, "run_times": ["search for forms and paths on the learned potential PET-MAD (361 atoms): 19,370 s on 16 vCPUs (AMD EPYC).", "r²SCAN relaxations of forms, paths and saddles in the DFT code, 59 runs (361 atoms): 34 to 266 s each on one H100.", "search for forms and paths on the learned potential PET-MAD, 13 runs (241 to 361 atoms): 3 to 13,495 s each on 8 vCPUs (AMD EPYC, Intel Xeon).", "r²SCAN single point, with a search for lower electronic states, in the DFT code, 25 runs (240 to 361 atoms): 26 to 69 s each on one H100.", "HSE06 stresses of the perfect crystal, for its lattice, in the DFT code (12 atoms): 42 s on 16 vCPUs (AMD EPYC).", "HSE06 single point, with a search for lower electronic states, in the DFT code, 8 runs (241 to 361 atoms): 81 to 215 s each on one H100.", "r²SCAN electronic permittivity of the perfect crystal (12 atoms): 29 s on 16 vCPUs (AMD EPYC).", "DD-PBE0 stresses of the perfect crystal, for its lattice, in the DFT code (12 atoms): 34 s on 16 vCPUs (AMD EPYC).", "DD-PBE0 single point, with a search for lower electronic states, in the DFT code, 8 runs (241 to 361 atoms): 94 to 240 s each on one H100.", "PBEsol stresses of the perfect crystal, for its lattice, in the DFT code (12 atoms): 10 s on 16 vCPUs (AMD EPYC).", "PBEsol single point, with a search for lower electronic states, in the DFT code, 9 runs (241 to 361 atoms): 16 to 40 s each on one H100.", "r²SCAN single point, with a search for lower electronic states, in the DFT code (360 atoms): 55 s on one H200.", "HSE06 single point, with a search for lower electronic states, in the DFT code, 2 runs (240 to 360 atoms): 86 to 177 s each on one H200.", "DD-PBE0 single point, with a search for lower electronic states, in the DFT code, 2 runs (240 to 360 atoms): 99 to 208 s each on one H200.", "r²SCAN band edges of the perfect crystal (12 atoms): 5 s on 16 vCPUs (AMD EPYC).", "HSE06 band edges of the perfect crystal (12 atoms): 14 s on 16 vCPUs (AMD EPYC).", "DD-PBE0 band edges of the perfect crystal (12 atoms): 16 s on 16 vCPUs (AMD EPYC).", "PBEsol band edges of the perfect crystal (12 atoms): 4 s on 16 vCPUs (AMD EPYC).", "r²SCAN relaxations of forms, paths and saddles in the DFT code, 42 runs (241 atoms): 175 to 5,480 s each on 16 vCPUs (AMD EPYC 9755, Intel Xeon 6975P-C, Intel Xeon Platinum 8375C, Intel Xeon Platinum 8488C).", "PBEsol single point, with a search for lower electronic states, in the DFT code (240 atoms): 21 s on one H200."]}